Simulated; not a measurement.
{"formula": "Sc4Rh2Pd", "space_group": "R-3m", "property": "orbital make-up of the electronic states", "method": {"name": "r²SCAN, with Löwdin's projections of the states", "program": "our DFT code", "known_error": "In our tests on 61 crystals, our DFT code and VASP agreed within 0.05 eV on a centre and 1 point on a share nine times in ten, but another choice of orbitals often changes a share by 10 to 60% of itself, and typically moves a centre by 0.1 eV, or by 0.3 for an early metal's d and 0.7 for a metal's p."}, "notes": ["Our DFT code projects the states on free atoms' orbitals, made orthogonal by Löwdin's method, and our own script averages over energy, so counts and shares are approximate.", "A shell's centre is the mean energy of the middle 80% of its filled states, over all its element's atoms, and its marks are the means around their 10% and 90% points. Its count includes its share of the bonds, so a formally empty shell has one too.", "Energies are from the Fermi level, and states are counted down to −12 eV, or −17 for Sc 3d. A shell may have gaps between its marks, so its centre is a mean and needn't be a level. Weight in a distant band can pull a mark far out, and the centre too.", "Densities of states are of both spins, and are converged to about 5%, except beside narrow peaks and in dips. Those at the Fermi level are averaged over about 0.1 eV, so beside a steep edge they take in its tail.", "The rest of the states lies in shells that aren't named, such as most elements' outer s, or in no orbital, as between the atoms. Most metals' empty p shells aren't projected on, so their neighbours' counts and shares take in part of that weight.", "The d shell of Sc is wide enough to take in part of the neighbours' states, so its weight in the filled states and at the Fermi level can be too high."], "structure": {"cell": {"a": 4.541, "c": 22.188}, "sites": [["Sc", "6c", 0, 0, 0.1279], ["Sc", "6c", 0, 0, 0.3793], ["Rh", "6c", 0, 0, 0.2522], ["Pd", "3a", 0, 0, 0]], "relaxed_in": "r²SCAN", "starting_structure": "a calculated one from the Alexandria database"}, "values": {"filled_shells": {"Sc 3d": {"electrons_per_atom": 1.8, "centre_eV": -2.09, "lower_mark_eV": -4.2, "upper_mark_eV": -0.3}, "Rh 4d": {"electrons_per_atom": 8.5, "centre_eV": -2.76, "lower_mark_eV": -3.8, "upper_mark_eV": -2.0}, "Pd 4d": {"electrons_per_atom": 9.3, "centre_eV": -3.86, "lower_mark_eV": -4.5, "upper_mark_eV": -2.3}}, "states_at_the_fermi_level_per_eV_per_atom": 0.51, "mean_states_per_eV_per_atom_in_ranges_from_the_fermi_level": {"−1.5 to 0 eV": 0.5, "−0.3 to 0 eV": 0.6, "0 to 0.3 eV": 0.47, "0 to 1.5 eV": 0.92}, "shares_at_the_fermi_level_percent": {"Sc 3d": 59, "Rh 4d": 7, "Pd 4d": 2, "the rest": 33}, "states_at_the_fermi_level_per_eV_per_atom_of_its_element": {"Sc 3d": 0.53, "Rh 4d": 0.12, "Pd 4d": 0.056}}, "ground_state": {"method": "r²SCAN", "program": "our DFT code", "energy_above_hull_meV_per_atom": 36, "magnetic_order": "none"}, "notes_on_the_results": {"notes": ["Within 1.5 eV of the Fermi level the density of states, per eV and atom and averaged over about 0.1 eV, is highest (1.59) at the upper end of that range. Within 1.5 eV of the Fermi level it is lowest (0.29) at −0.60 eV."]}, "run_times": {"this_property": ["Our DFT code, r²SCAN single point with density of states (7 atoms, 9×9×9 k-mesh, 17×17×17 k-mesh for the density of states): 25 s on 16 vCPUs (AMD EPYC)."]}}